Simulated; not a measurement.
{"what": "The least recoil energy that knocks SiF off a surface, as in sputtering and in the ion step of plasma atomic layer etching", "surface": "Si(110), with one H on each top Si atom, then modified (H replaced by F: 1 in the cell, or 0.8 per nm²)", "kick": "It's given to the group SiF, led by its Si, along the outward normal. All its atoms get the same velocity, whereas a real collision usually hits one. Of a recoil of the Si alone, only 60% would be the motion of the group as a whole, so its threshold could be quite different.", "series": "Other records change the material, its ending, the modifier, its coverage, the kicked atoms or the angle.", "method": "Born–Oppenheimer molecular dynamics in plane-wave PAW DFT, with r²SCAN in VASP, a cutoff of 400 eV and no dipole correction. It has a shifted 2×2 mesh, Gaussian smearing of 0.08 eV, whose free energy it follows, and the PAW files F, H and Si.", "search": "The kicked atoms are given one common velocity, and the rest start still, at 0 K. Velocity Verlet moves them on VASP's forces, with no thermostat and a time step that keeps each move under about 0.1 Å. As bonds stretch, the electrons are solved again from spin-polarised starts, and a lower state is taken. A trial near the threshold then goes back to about where that state became the lower. The energy that it still gains is added to the outward motion of the kicked atoms and their ligands. A trial ends once the leading atom has turned back, or has come clear, with whatever it carries, by 2.5 Å more than the covalent radii's sum and at least 4 Å, or by 0.8 Å less once it's over the whole slab and pulled by under 0.2 eV/Å. One that does neither in 1.6 ps or 700 steps, or that nears the slab's next image, counts as not leaving. One that is clear counts as leaving if it has energy to spare. That is its kinetic energy along the normal, less the binding that remains and the numerical drift of the total energy, of which a hot molecule, or one with atoms that weren't kicked, is charged only its rise's share. The binding comes from the slab and the fragment calculated apart, each neutral and as it stands. Kicks are tried until one that takes it off and one that doesn't lie within 6%. That assumes that a stronger kick never does less, which can fail where the atom runs into others or can take them with it. Where that seemed likely, a weaker kick was tried too.", "limits": "This is one site and one direction, and counts only the first flight. What leaves is taken to be neutral, and the electrons stay in their lowest state that was found. Their total spin is free to change, which a real flight may be too quick for, and would then cost more. There are no vibrations, which would spread the threshold, and no spin–orbit coupling, which would lower it for a heavy open-shell atom. It isn't the ion energy at which sputtering begins, since an ion passes on only part of its energy, and that has to be turned outwards.", "check_against_measurements": "Three thresholds in r²SCAN were checked against electron-beam damage. A threshold's largest part is the energy to free an atom, which was checked by 24 elements' cohesive energies, without zero-point or spin–orbit terms. In r²SCAN those are a mean of 0.36 eV (6%) off, and the differences between elements 0.51 eV (25%), of which 94% have the right sign. The three thresholds meet the marks that were set beforehand, but those differences miss theirs, of 20%, so a comparison between elemental solids is rough. Si's own cohesive energy is 4.67 eV, 0.2% over its sublimation enthalpy at 298 K (CODATA, 1989). Its bonds to other elements weren't checked.", "slab": "FH₂₃Si₆₀, over 125 Å². The slab was cut from the bulk crystal, with 5 atomic layers and an H-capped back. The lowest layer and its H are held. The modified layer is the lowest, in r²SCAN+rVV10 in our DFT code, of those that learned potentials proposed after 4,662 trial structures. A plasma leaves a layer that is less ordered, and often thicker. Its lattice is r²SCAN+rVV10's, from our DFT code. Its free atoms were relaxed in r²SCAN in VASP, to a largest force of 0.03 eV/Å.", "threshold_in_r²SCAN": {"eV": 9.67, "between_eV": [9.572, 10.1], "found": "where the spare energy vanishes, by interpolation", "the_Si_leaves_just_above_it_as": "SiF", "ratio_to_the_frozen_removal_energy": 1.46, "note": "After a kick of 9.572 eV, SiF comes clear, but too slowly along the normal to get away. It then still has 0.6 eV of sideways motion, and wasn't followed further, so it might bounce off, and a kick under this threshold remove it in the end."}, "the_kicked_atoms": {"about": "In r²SCAN, before the kick. Bonds are judged by distance, up to 1.25 times the covalent radii's sum, but none is counted between a compound's cations, and only one for an H on a non-metal. Bader's charges scatter by about 0.1 e between like atoms, and divide a bond between the host's own atoms unreliably.", "kicked_mass_Da": 47.1, "depth_of_the_Si_under_the_highest_atom_Å": 1.31, "bonds_to_the_rest_Å": {"Si–Si": [2.34, 2.34, 2.35]}, "bonds_within_the_group_Å": {"Si–F": [1.63]}, "Bader_charges_e": {"the_kicked_Si": 0.87, "the_whole_group": 0.01, "mean_of_the_atoms_that_hold_it": {"Si": 0.33}}, "the_slab's_gap_on_these_k_points_eV": 2.11}, "frozen_removal_energy": {"about": "The energy to take the kicked atoms far away with every atom frozen, theirs and the slab's, as single points on the r²SCAN structure. The slab and the free atoms are each neutral, and each the lowest that a few starting spins led to. The other methods start from r²SCAN's electronic states, and only rVV10 has long-range dispersion. Nothing relaxes, so it's more than a desorption energy.", "eV": {"r²SCAN": 6.62, "r²SCAN+rVV10": 6.81, "PBEsol": 6.57, "RPBE": 5.82, "HSE06": 6.66}, "the_methods": "agree that it costs energy", "spread_eV": 0.98, "spread_%_of_r²SCAN's": 14.8, "moments_in_r²SCAN_μB": {"free SiF": 1, "the slab that is left": 1.0}}, "trials_in_r²SCAN": [{"kick_eV": 9.572, "outcome": "SiF comes clear, but would fall back", "after_fs": 158, "steps_calculated": 114, "highest_rise_of_the_group's_centre_Å": 3.84, "kinetic_energy_along_the_normal_eV": 0.07, "binding_that_remains_eV": 0.15, "spare_eV": -0.11, "gained_by_changes_of_spin_state_eV": 0.01, "drift_of_the_total_energy_%_of_the_kick": 0.7}, {"kick_eV": 10.1, "outcome": "SiF leaves", "after_fs": 130, "steps_calculated": 93, "highest_rise_of_the_group's_centre_Å": 4.15, "kinetic_energy_along_the_normal_eV": 0.6, "binding_that_remains_eV": 0.09, "spare_eV": 0.49, "gained_by_changes_of_spin_state_eV": 0.02, "drift_of_the_total_energy_%_of_the_kick": 0.5}], "the_slowest_flight_that_left": {"about": "In r²SCAN, after the kick of 10.1 eV. The rise, the kinetic energy and the pull are along the normal, for the centre of mass of the kicked atoms with any ligands that hung on them, less any that have broken away. Their moment is that within the PAW spheres, which hold only part of it.", "columns": ["fs", "rise_Å", "kinetic_energy_eV", "the_cell's_potential_energy_eV", "pull_back_eV_per_Å", "moment_μB"], "rows": [[8.34, 0.53, 9.12, 0.94, 3.21, 0.0], [17.1, 1.03, 7.2, 2.55, 4.12, 0.0], [27.6, 1.56, 5.02, 4.39, 4.07, 0.0], [39.6, 2.05, 3.42, 5.72, 2.71, 0.15], [53.1, 2.51, 2.38, 6.4, 1.95, 0.08], [71.1, 3.02, 1.57, 7.1, 1.14, 0.09], [93.6, 3.53, 0.99, 7.38, 1.08, 0.14], [120.6, 4.01, 0.64, 7.72, 0.33, 0.29]], "hardest_pull_eV_per_Å": 4.21, "at_a_rise_of_Å": 1.11, "as_SiF_comes_clear": {"angle_from_the_normal_deg": 39, "kinetic_energy_of_its_sideways_motion_eV": 0.4, "kinetic_energy_of_its_rotation_and_vibration_eV": 0.58, "kinetic_energy_of_the_slab_eV": 0.8, "largest_move_of_an_atom_of_the_slab_Å": 0.54}}, "tests_of_the_method": {"The frozen removal energy in r²SCAN on a Γ-centred 3×3 mesh": {"eV": 6.61, "difference_eV": -0.01, "difference_%": -0.2}}, "structure": {"about": "In Å, with atoms counted from 0.", "cell": [[11.531, 0.0, 0.0], [0.0, 10.872, 0.0], [0.0, 0.0, 24.2]], "symbols": ["Si", "Si", "Si", "Si", "Si", "Si", "Si", "Si", "Si", "Si", "Si", "Si", "H", "H", "H", "H", "H", "H", "H", "H", "H", "H", "H", "H", "Si", "Si", "Si", "Si", "Si", "Si", "Si", "Si", "Si", "Si", "Si", "Si", "Si", "Si", "Si", "Si", "Si", "Si", "Si", "Si", "Si", "Si", "Si", "Si", "Si", "Si", "Si", "Si", "Si", "Si", "Si", "Si", "Si", "Si", "Si", "Si", "Si", "Si", "Si", "Si", "Si", "Si", "Si", "Si", "Si", "Si", "Si", "Si", "H", "H", "H", "H", "H", "H", "H", "H", "H", "H", "F", "H"], "positions": [[9.609, 4.077, 3.214], [9.609, 9.513, 3.214], [1.922, 4.077, 3.214], [1.922, 9.513, 3.214], [5.766, 4.077, 3.214], [5.766, 9.513, 3.214], [7.687, 0.0, 3.214], [7.687, 5.436, 3.214], [0.0, 0.0, 3.214], [0.0, 5.436, 3.214], [3.844, 0.0, 3.214], [3.844, 5.436, 3.214], [9.609, 3.203, 2.0], [9.609, 8.639, 2.0], [1.922, 3.203, 2.0], [1.922, 8.639, 2.0], [5.766, 3.203, 2.0], [5.766, 8.639, 2.0], [7.687, 0.874, 2.0], [7.687, 6.31, 2.0], [0.0, 0.874, 2.0], [0.0, 6.31, 2.0], [3.844, 0.874, 2.0], [3.844, 6.31, 2.0], [0.0, 6.795, 5.128], [0.0, 1.359, 5.128], [3.844, 6.794, 5.128], [3.844, 1.361, 5.125], [7.689, 6.795, 5.127], [7.688, 1.359, 5.127], [9.609, 2.718, 5.128], [9.609, 8.154, 5.128], [1.922, 2.719, 5.128], [1.922, 8.152, 5.127], [5.767, 2.719, 5.128], [5.766, 8.152, 5.126], [1.922, 9.512, 7.045], [1.922, 4.078, 7.048], [5.768, 9.513, 7.045], [5.768, 4.078, 7.048], [9.611, 9.513, 7.047], [9.611, 4.077, 7.048], [0.001, 5.437, 7.047], [0.001, 0.001, 7.048], [3.844, 5.436, 7.048], [3.845, -0.005, 7.04], [7.689, 5.437, 7.047], [7.69, 0.001, 7.047], [3.846, 1.362, 8.955], [3.846, 6.792, 8.971], [7.689, 1.359, 8.968], [7.691, 6.796, 8.968], [0.002, 1.358, 8.968], [0.001, 6.795, 8.968], [1.927, 8.153, 8.963], [1.922, 2.72, 8.969], [5.765, 8.153, 8.963], [5.769, 2.72, 8.969], [9.611, 8.156, 8.969], [9.611, 2.718, 8.969], [5.768, 4.084, 10.883], [5.774, 9.517, 10.879], [9.611, 4.088, 10.878], [9.611, 9.522, 10.88], [1.923, 4.083, 10.883], [1.917, 9.516, 10.88], [3.846, 10.849, 10.851], [3.845, 5.424, 10.882], [7.692, 10.865, 10.881], [7.688, 5.428, 10.878], [0.0, 10.866, 10.881], [0.004, 5.428, 10.878], [5.773, 3.209, 12.091], [5.766, 8.643, 12.09], [9.611, 3.215, 12.089], [1.919, 3.209, 12.091], [1.925, 8.643, 12.09], [3.846, 6.3, 12.09], [7.691, 6.302, 12.088], [7.691, 11.737, 12.092], [0.001, 11.737, 12.092], [9.611, 8.65, 12.091], [3.847, 11.814, 12.163], [0.001, 6.302, 12.088]], "held_atoms": [0, 1, 2, 3, 4, 5, 6, 7, 8, 9, 10, 11, 12, 13, 14, 15, 16, 17, 18, 19, 20, 21, 22, 23], "kicked_atoms": [66, 82], "direction_of_the_kick": [0, 0, 1], "moves_of_over_0.2_Å_by_the_end_of_the_trial_at_10.1_eV": {"Si 36": [0.01, -0.03, 0.28], "Si 38": [0.0, -0.03, 0.29], "Si 49": [0.02, 0.19, 0.18], "Si 54": [0.03, 0.14, 0.32], "Si 56": [-0.04, 0.2, 0.39], "Si 61": [0.02, 0.05, 0.54], "Si 65": [-0.03, 0.11, 0.37], "Si 66": [0.04, -0.11, 4.47], "Si 68": [-0.03, 0.09, 0.19], "Si 70": [0.0, 0.11, 0.19], "H 73": [0.02, -0.01, 0.49], "H 76": [0.08, 0.14, 0.39], "H 79": [0.13, 0.17, 0.11], "H 80": [-0.11, 0.16, 0.14], "F 82": [0.12, -2.65, 3.69]}}, "run_times": ["r²SCAN relaxation in VASP (84 atoms): 269 s on 32 vCPUs (AMD EPYC).", "single point in VASP (r²SCAN), 6 runs (82 to 84 atoms): 43 to 751 s each on 32 vCPUs (AMD EPYC, Intel Xeon).", "single points of a free atom or molecule in VASP, in several spin states (r²SCAN), 3 runs (2 atoms): 34 to 52 s each on 16 vCPUs (AMD EPYC, Intel Xeon).", "a leg of a r²SCAN trajectory in VASP, 5 runs (84 atoms): 1,594 to 4,644 s each on 32 vCPUs (AMD EPYC, Intel Xeon).", "single points in VASP (r²SCAN, r²SCAN+rVV10, PBEsol, RPBE), 2 runs (82 to 84 atoms): 103 to 280 s each on 32 vCPUs (AMD EPYC).", "single points of a free atom or molecule in VASP, in several spin states (r²SCAN, r²SCAN+rVV10, PBEsol, RPBE) (2 atoms): 55 s on 16 vCPUs (Intel Xeon).", "r²SCAN single point in VASP, with Bader's charges by critic2 (84 atoms): 72 s on 32 vCPUs (AMD EPYC).", "single points in VASP (r²SCAN, HSE06), 2 runs (82 to 84 atoms): 684 to 995 s each on 32 vCPUs (AMD EPYC).", "single points of a free atom or molecule in VASP, in several spin states (r²SCAN, HSE06) (2 atoms): 91 s on 16 vCPUs (AMD EPYC)."]}